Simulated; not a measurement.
{"formula": "MnSi", "space_group": "P2_13", "property": "magnetocrystalline anisotropy and orbital moments", "method": {"name": "r²SCAN with spin–orbit coupling, by second variation with a local stand-in for r²SCAN's exchange–correlation kernel in the spins' response", "program": "dft", "known_error": "We haven't tested its orbital moments against measurements."}, "notes": ["Orbital moments are means over a site's atoms, within atomic spheres, in second variation, and positive where parallel to the atom's spin.", "The finest k-mesh has 432 points, with 63 empty bands and a smearing of 0.1 eV.", "The remaining notes are on the crystal's structure and ground state.", "r²SCAN can give a metal moments that are too large, or that the real one lacks, and can choose the wrong order."], "structure": {"cell": {"a": 4.556}, "sites": [["Mn", "4a", 0.1109, 0.1109, 0.1109], ["Si", "4a", 0.4047, 0.4047, 0.4047]], "relaxed_in": "r²SCAN", "starting_structure": "a measured one from the Crystallography Open Database"}, "values": {"anisotropy_constant_MJ_per_m3": null, "spin_magnetisation_T": 1.0, "orbital_moments_μB": {"spins along a": {"Mn": 0.02}}}, "measured": ["Measured: saturation magnetisation 0.188 T (field-induced saturation, low temperature)."], "ground_state": {"method": "r²SCAN", "program": "dft", "energy_above_hull_meV_per_atom": 0, "magnetic_order": "ferromagnetic"}, "notes_on_the_results": {"notes": ["Spin–orbit coupling is added to the collinear state by second variation. In r²SCAN the spin moments within atomic spheres are Mn 2.19, Si −0.13 μB.", "The crystal and its order are cubic, so to second order in the coupling no direction is favoured. The fourth-order constant that is left isn't calculated. In a metal it is usually some hundredths of a MJ/m³, but can be much more where an atom has a large orbital moment."]}, "run_times": {"this_property": ["r²SCAN single point with force-theorem magnetic anisotropy (8 atoms, 432 k-points, spin-polarised): 29 s on 4 vCPUs (AMD EPYC)."]}}